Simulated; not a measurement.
{"material": "amorphous SrTiO₃ on GaN", "family": "amorphous insulators on GaN and silicon carbide", "design": {"channel": "GaN", "host": "Ti", "guest": "Sr", "share": 0.5, "nitrogen": 0}, "what": "one periodic stack of amorphous SrTiO₃ and GaN(0001), with two interfaces", "formula": "Ga120Sr22Ti22H18N120O75", "method": "Quenched from the melt with the learned potential PET-MAD, and partly relaxed in r²SCAN with the channel's inner planes held. The barriers use this stack's line-up, HSE06 edges for the channel, and dielectric-dependent PBE0 edges for the vibrating glass. The channel is two mirrored halves, whose backs are capped with hydrogen and face each other across a gap.", "check_against_measurements": {"summary": "Barriers for holes were compared with 18 photoemission values from three groups, mostly of simple oxides on GaN. A change of insulator within one group's values was 0.63 eV off, against 1.03 eV for predicting no change, but among the metal oxides alone it was hardly better than predicting no change. Barriers for electrons failed the same check (1.6 eV off, no better than no change), and oxynitrides, the interface's own dipole and the other properties are unchecked.", "properties": {"barrier for holes": {"bar": "missed, with an error in a change of 0.63 eV, where 0.5 was allowed and predicting no change gives 1.03", "least_change_taken_as_resolved": "0.65 eV"}}, "failed": {"barrier for electrons": "an error in a change of 1.63 eV, against a bar of 0.50 and 1.60 for predicting no change"}}, "known_limit": "Against 12 measured cases on GaN and SiC, ten of this method's conduction edges were within about 0.8 eV, as often high as low. MgO's was about 3 eV too low, and that of an oxide of Al and Ti 1.5 eV too high. So a change in the barrier for electrons between insulators was no better than predicting none.", "caveats": ["By our own rule, a cell is partly crystallised if its cations' strongest Bragg peak is over half a perfect crystal's. Glassy ones have 0.15 to 0.4 of it, and some lie between.", "The hybrid's gaps of these glasses can miss those of real films by about 2 eV either way. Silica's is 9.9 eV against a measured 8.9 (Afanas'ev and Stesmans, 2000), and MgO's barriers on GaN are 2.3 eV for holes and 0.1 for electrons, against a measured 1.2 and 2.8 (Supardan and colleagues, 2019)."], "against_photoemission": "This very pair wasn't compared. In the check's TiO₂ on GaN, the insulator's conduction edge over the channel's valence edge is 0.53 eV above one group's measured value, and the barrier for holes is 0.34 eV above one group's measured value. This design may miss by another amount.", "quench_ps": 13.8, "partly_crystallised": false, "strongest_bragg_peak_of_the_cations": 0.31, "barriers_ev": {"electrons": 2.08, "holes": 0.513}, "r2scan_gap_at_one_k_point_ev": 2.064, "largest_force_left_ev_angstrom": 0.057, "structure_from_learned_potential": {"lattice_angstrom": [[9.567, 5.524, 0.0], [-9.567, 5.524, 0.0], [0.0, 0.0, 50.919]], "sites_fractional": [["Ga", 0.0021, 0.5016, 0.553], ["Ga", 0.1674, 0.8361, 0.552], ["Ga", 0.0031, 0.0026, 0.5521], ["Ga", 0.1692, 0.3345, 0.5493], ["Ga", 0.3362, 0.6707, 0.5513], ["Ga", 0.3353, 0.1714, 0.5495], ["Ga", 0.5013, 0.5045, 0.5524], ["Ga", 0.6672, 0.8365, 0.5509], ["Ga", 0.5025, 0.0045, 0.5518], ["Ga", 0.6686, 0.3403, 0.5509], ["Ga", 0.8359, 0.669, 0.5512], ["Ga", 0.8351, 0.1765, 0.5459], ["N", 0.1675, 0.6697, 0.5396], ["N", 0.3343, 0.0017, 0.5386], ["N", 0.1665, 0.1669, 0.5381], ["N", 0.3375, 0.5045, 0.5384], ["N", 0.5008, 0.8375, 0.5389], ["N", 0.5012, 0.3391, 0.5384], ["N", 0.6682, 0.6702, 0.539], ["N", 0.836, 0.0038, 0.5382], ["N", 0.6626, 0.1712, 0.5378], ["N", 0.8391, 0.5032, 0.5385], ["N", 0.0019, 0.8366, 0.5392], ["N", 0.0066, 0.342, 0.5372], ["Ga", 0.1664, 0.6668, 0.5007], ["Ga", 0.3333, 0.9996, 0.5002], ["Ga", 0.1661, 0.1661, 0.4998], ["Ga", 0.3348, 0.5011, 0.5001], ["Ga", 0.5, 0.834, 0.5002], ["Ga", 0.5004, 0.3346, 0.5001], ["Ga", 0.6667, 0.6667, 0.5004], ["Ga", 0.8339, 0.9994, 0.4998], ["Ga", 0.6645, 0.167, 0.4995], ["Ga", 0.8348, 0.5004, 0.5003], ["Ga", 0.0004, 0.8338, 0.5004], ["Ga", 0.002, 0.3361, 0.4993], ["N", 0.0, 0.5, 0.4875], ["N", 0.1667, 0.8333, 0.4875], ["N", 0.0, 0.0, 0.4875], ["N", 0.1667, 0.3333, 0.4875], ["N", 0.3333, 0.6667, 0.4875], ["N", 0.3333, 0.1667, 0.4875], ["N", 0.5, 0.5, 0.4875], ["N", 0.6667, 0.8333, 0.4875], ["N", 0.5, 0.0, 0.4875], ["N", 0.6667, 0.3333, 0.4875], ["N", 0.8333, 0.6667, 0.4875], ["N", 0.8333, 0.1667, 0.4875], ["Ga", 0.0, 0.5, 0.449], ["Ga", 0.1667, 0.8333, 0.449], ["Ga", 0.0, 0.0, 0.449], ["Ga", 0.1667, 0.3333, 0.449], ["Ga", 0.3333, 0.6667, 0.449], ["Ga", 0.3333, 0.1667, 0.449], ["Ga", 0.5, 0.5, 0.449], ["Ga", 0.6667, 0.8333, 0.449], ["Ga", 0.5, 0.0, 0.449], ["Ga", 0.6667, 0.3333, 0.449], ["Ga", 0.8333, 0.6667, 0.449], ["Ga", 0.8333, 0.1667, 0.449], ["N", 0.1667, 0.6667, 0.4364], ["N", 0.3333, 1.0, 0.4364], ["N", 0.1667, 0.1667, 0.4364], ["N", 0.3333, 0.5, 0.4364], ["N", 0.5, 0.8333, 0.4364], ["N", 0.5, 0.3333, 0.4364], ["N", 0.6667, 0.6667, 0.4364], ["N", 0.8333, 1.0, 0.4364], ["N", 0.6667, 0.1667, 0.4364], ["N", 0.8333, 0.5, 0.4364], ["N", 0.0, 0.8333, 0.4364], ["N", 1.0, 0.3333, 0.4364], ["Ga", 0.1667, 0.6667, 0.398], ["Ga", 0.3333, 1.0, 0.398], ["Ga", 0.1667, 0.1667, 0.398], ["Ga", 0.3333, 0.5, 0.398], ["Ga", 0.5, 0.8333, 0.398], ["Ga", 0.5, 0.3333, 0.398], ["Ga", 0.6667, 0.6667, 0.398], ["Ga", 0.8333, 1.0, 0.398], ["Ga", 0.6667, 0.1667, 0.398], ["Ga", 0.8333, 0.5, 0.398], ["Ga", 0.0, 0.8333, 0.398], ["Ga", 1.0, 0.3333, 0.398], ["N", 0.0, 0.5, 0.3854], ["N", 0.1667, 0.8333, 0.3854], ["N", 0.0, 0.0, 0.3854], ["N", 0.1667, 0.3333, 0.3854], ["N", 0.3333, 0.6667, 0.3854], ["N", 0.3333, 0.1667, 0.3854], ["N", 0.5, 0.5, 0.3854], ["N", 0.6667, 0.8333, 0.3854], ["N", 0.5, 0.0, 0.3854], ["N", 0.6667, 0.3333, 0.3854], ["N", 0.8333, 0.6667, 0.3854], ["N", 0.8333, 0.1667, 0.3854], ["Ga", 0.0, 0.5, 0.347], ["Ga", 0.1667, 0.8333, 0.347], ["Ga", 0.0, 0.0, 0.347], ["Ga", 0.1667, 0.3333, 0.347], ["Ga", 0.3333, 0.6667, 0.347], ["Ga", 0.3333, 0.1667, 0.347], ["Ga", 0.5, 0.5, 0.347], ["Ga", 0.6667, 0.8333, 0.347], ["Ga", 0.5, 0.0, 0.347], ["Ga", 0.6667, 0.3333, 0.347], ["Ga", 0.8333, 0.6667, 0.347], ["Ga", 0.8333, 0.1667, 0.347], ["N", 0.1667, 0.6667, 0.3344], ["N", 0.3333, 1.0, 0.3344], ["N", 0.1667, 0.1667, 0.3344], ["N", 0.3333, 0.5, 0.3344], ["N", 0.5, 0.8333, 0.3344], ["N", 0.5, 0.3333, 0.3344], ["N", 0.6667, 0.6667, 0.3344], ["N", 0.8333, 1.0, 0.3344], ["N", 0.6667, 0.1667, 0.3344], ["N", 0.8333, 0.5, 0.3344], ["N", 0.0, 0.8333, 0.3344], ["N", 1.0, 0.3333, 0.3344], ["H", 0.3333, 1.0, 0.3144], ["H", 0.1667, 0.1667, 0.3144], ["H", 0.3333, 0.5, 0.3144], ["H", 0.5, 0.8333, 0.3144], ["H", 0.6667, 0.6667, 0.3144], ["H", 0.6667, 0.1667, 0.3144], ["H", 0.8333, 0.5, 0.3144], ["H", 0.0, 0.8333, 0.3144], ["H", 1.0, 0.3333, 0.3144], ["Ga", 0.9985, 0.4999, 0.9962], ["Ga", 0.1685, 0.8322, 0.9989], ["Ga", 0.0023, 0.0012, 0.0006], ["Ga", 0.1627, 0.3276, 0.0007], ["Ga", 0.3323, 0.6657, 0.0008], ["Ga", 0.3339, 0.163, 0.0021], ["Ga", 0.5006, 0.4973, 0.0018], ["Ga", 0.6667, 0.8348, 0.9992], ["Ga", 0.5021, 0.0015, 0.002], ["Ga", 0.6661, 0.331, 0.9996], ["Ga", 0.8338, 0.665, 0.0075], ["Ga", 0.8333, 0.1662, 0.995], ["N", 0.1649, 0.6638, 0.0119], ["N", 0.3321, 0.9968, 0.0136], ["N", 0.1682, 0.165, 0.014], ["N", 0.3327, 0.4984, 0.0121], ["N", 0.5006, 0.8311, 0.0131], ["N", 0.5001, 0.3323, 0.0134], ["N", 0.6666, 0.6674, 0.013], ["N", 0.8329, 0.9994, 0.0114], ["N", 0.6703, 0.1678, 0.0123], ["N", 0.8326, 0.4975, 0.0128], ["N", 0.0021, 0.832, 0.0126], ["N", 0.9972, 0.333, 0.0112], ["Ga", 0.1656, 0.6656, 0.0504], ["Ga", 0.3331, 0.9993, 0.0515], ["Ga", 0.1671, 0.167, 0.0516], ["Ga", 0.3323, 0.4995, 0.051], ["Ga", 0.5001, 0.8329, 0.0512], ["Ga", 0.5004, 0.3329, 0.0514], ["Ga", 0.6653, 0.6674, 0.052], ["Ga", 0.8332, 0.0012, 0.0501], ["Ga", 0.6686, 0.1671, 0.0505], ["Ga", 0.8338, 0.4972, 0.0515], ["Ga", 0.0028, 0.8355, 0.0517], ["Ga", 0.9985, 0.3329, 0.0497], ["N", 0.0, 0.5, 0.0636], ["N", 0.1667, 0.8333, 0.0636], ["N", 0.0, 0.0, 0.0636], ["N", 0.1667, 0.3333, 0.0636], ["N", 0.3333, 0.6667, 0.0636], ["N", 0.3333, 0.1667, 0.0636], ["N", 0.5, 0.5, 0.0636], ["N", 0.6667, 0.8333, 0.0636], ["N", 0.5, 0.0, 0.0636], ["N", 0.6667, 0.3333, 0.0636], ["N", 0.8333, 0.6667, 0.0636], ["N", 0.8333, 0.1667, 0.0636], ["Ga", 0.0, 0.5, 0.102], ["Ga", 0.1667, 0.8333, 0.102], ["Ga", 0.0, 0.0, 0.102], ["Ga", 0.1667, 0.3333, 0.102], ["Ga", 0.3333, 0.6667, 0.102], ["Ga", 0.3333, 0.1667, 0.102], ["Ga", 0.5, 0.5, 0.102], ["Ga", 0.6667, 0.8333, 0.102], ["Ga", 0.5, 0.0, 0.102], ["Ga", 0.6667, 0.3333, 0.102], ["Ga", 0.8333, 0.6667, 0.102], ["Ga", 0.8333, 0.1667, 0.102], ["N", 0.1667, 0.6667, 0.1146], ["N", 0.3333, 1.0, 0.1146], ["N", 0.1667, 0.1667, 0.1146], ["N", 0.3333, 0.5, 0.1146], ["N", 0.5, 0.8333, 0.1146], ["N", 0.5, 0.3333, 0.1146], ["N", 0.6667, 0.6667, 0.1146], ["N", 0.8333, 1.0, 0.1146], ["N", 0.6667, 0.1667, 0.1146], ["N", 0.8333, 0.5, 0.1146], ["N", 0.0, 0.8333, 0.1146], ["N", 1.0, 0.3333, 0.1146], ["Ga", 0.1667, 0.6667, 0.153], ["Ga", 0.3333, 1.0, 0.153], ["Ga", 0.1667, 0.1667, 0.153], ["Ga", 0.3333, 0.5, 0.153], ["Ga", 0.5, 0.8333, 0.153], ["Ga", 0.5, 0.3333, 0.153], ["Ga", 0.6667, 0.6667, 0.153], ["Ga", 0.8333, 1.0, 0.153], ["Ga", 0.6667, 0.1667, 0.153], ["Ga", 0.8333, 0.5, 0.153], ["Ga", 0.0, 0.8333, 0.153], ["Ga", 1.0, 0.3333, 0.153], ["N", 0.0, 0.5, 0.1656], ["N", 0.1667, 0.8333, 0.1656], ["N", 0.0, 0.0, 0.1656], ["N", 0.1667, 0.3333, 0.1656], ["N", 0.3333, 0.6667, 0.1656], ["N", 0.3333, 0.1667, 0.1656], ["N", 0.5, 0.5, 0.1656], ["N", 0.6667, 0.8333, 0.1656], ["N", 0.5, 0.0, 0.1656], ["N", 0.6667, 0.3333, 0.1656], ["N", 0.8333, 0.6667, 0.1656], ["N", 0.8333, 0.1667, 0.1656], ["Ga", 0.0, 0.5, 0.204], ["Ga", 0.1667, 0.8333, 0.204], ["Ga", 0.0, 0.0, 0.204], ["Ga", 0.1667, 0.3333, 0.204], ["Ga", 0.3333, 0.6667, 0.204], ["Ga", 0.3333, 0.1667, 0.204], ["Ga", 0.5, 0.5, 0.204], ["Ga", 0.6667, 0.8333, 0.204], ["Ga", 0.5, 0.0, 0.204], ["Ga", 0.6667, 0.3333, 0.204], ["Ga", 0.8333, 0.6667, 0.204], ["Ga", 0.8333, 0.1667, 0.204], ["N", 0.1667, 0.6667, 0.2166], ["N", 0.3333, 1.0, 0.2166], ["N", 0.1667, 0.1667, 0.2166], ["N", 0.3333, 0.5, 0.2166], ["N", 0.5, 0.8333, 0.2166], ["N", 0.5, 0.3333, 0.2166], ["N", 0.6667, 0.6667, 0.2166], ["N", 0.8333, 1.0, 0.2166], ["N", 0.6667, 0.1667, 0.2166], ["N", 0.8333, 0.5, 0.2166], ["N", 0.0, 0.8333, 0.2166], ["N", 1.0, 0.3333, 0.2166], ["H", 0.3333, 1.0, 0.2366], ["H", 0.1667, 0.1667, 0.2366], ["H", 0.3333, 0.5, 0.2366], ["H", 0.5, 0.8333, 0.2366], ["H", 0.6667, 0.6667, 0.2366], ["H", 0.6667, 0.1667, 0.2366], ["H", 0.8333, 0.5, 0.2366], ["H", 0.0, 0.8333, 0.2366], ["H", 1.0, 0.3333, 0.2366], ["O", 0.4879, 0.0092, 0.5889], ["Ti", 0.6711, 0.518, 0.6043], ["O", 0.2663, 0.4174, 0.8314], ["O", 0.8934, 0.7893, 0.8566], ["O", 0.7852, 0.7098, 0.9111], ["O", 0.7527, 0.914, 0.7057], ["O", 0.1736, 0.3362, 0.7033], ["O", 0.0251, 0.4977, 0.5905], ["O", 0.4691, 0.6752, 0.6954], ["O", 0.8261, 0.0751, 0.6274], ["O", 0.7776, 0.8435, 0.7578], ["O", 0.4063, 0.9045, 0.9174], ["O", 0.0177, 0.0968, 0.6692], ["Sr", 0.8949, 0.5743, 0.8406], ["Ti", 0.2823, 0.1142, 0.7434], ["Ti", 0.0965, 0.1837, 0.8847], ["O", 0.0638, 0.8329, 0.6623], ["O", 0.6657, 0.8361, 0.6535], ["Sr", 0.5348, 0.5355, 0.7282], ["O", 0.7654, 0.6301, 0.6346], ["O", 0.3317, 0.3207, 0.9296], ["Ti", 0.498, 0.6532, 0.948], ["O", 0.8397, 0.3426, 0.9029], ["O", 0.4945, 0.9898, 0.9662], ["Sr", 0.8002, 0.11, 0.6743], ["Ti", 0.8569, 0.2327, 0.8769], ["Sr", 0.76, 0.2733, 0.6184], ["Ti", 0.7996, 0.654, 0.7695], ["O", 0.8322, 0.6556, 0.5871], ["O", 0.6451, 0.3364, 0.9643], ["O", 0.3233, 0.2333, 0.6685], ["Sr", 0.4309, 0.4019, 0.8868], ["Sr", 0.6317, 0.2746, 0.7309], ["O", 0.2675, 0.7569, 0.6465], ["Sr", 0.9692, 0.7661, 0.7112], ["O", 0.1886, 0.7434, 0.6991], ["O", 0.7667, 0.1622, 0.7203], ["Ti", 0.2352, 0.8588, 0.6701], ["O", 0.2408, 0.1845, 0.8685], ["Sr", 0.3246, 0.3059, 0.6224], ["O", 0.1533, 0.2952, 0.9652], ["Ti", 0.7415, 0.6977, 0.8757], ["O", 0.613, 0.9452, 0.7551], ["Sr", 0.1739, 0.3284, 0.7497], ["O", 0.829, 0.582, 0.7975], ["O", 0.2192, 0.4674, 0.6338], ["Ti", 0.5838, 0.7699, 0.7718], ["Sr", 0.1621, 0.1605, 0.8239], ["O", 0.0327, 0.006, 0.9657], ["Ti", 0.974, 0.9713, 0.7702], ["O", 0.8581, 0.4667, 0.6556], ["Sr", 0.643, 0.1483, 0.9298], ["Ti", 0.8358, 0.0394, 0.5945], ["O", 0.5815, 0.3752, 0.6349], ["Ti", 0.711, 0.4868, 0.6616], ["O", 0.6089, 0.6058, 0.7767], ["O", 0.3377, 0.0497, 0.6352], ["O", 0.7646, 0.5456, 0.7405], ["O", 0.8251, 0.155, 0.9597], ["Sr", 0.4983, 0.8355, 0.6211], ["O", 0.6202, 0.7525, 0.8627], ["O", 0.9654, 0.3909, 0.8516], ["O", 0.6787, 0.3728, 0.5866], ["Ti", 0.1872, 0.4934, 0.601], ["Sr", 0.4524, 0.8077, 0.8789], ["O", 0.9887, 0.1577, 0.8552], ["Sr", 0.0155, 0.6696, 0.622], ["O", 0.9832, 0.0091, 0.5886], ["O", 0.5186, 0.5111, 0.5894], ["O", 0.1859, 0.3461, 0.5855], ["O", 0.1778, 0.1161, 0.7726], ["O", 0.6002, 0.3314, 0.6861], ["Sr", 0.9123, 0.8987, 0.6387], ["O", 0.4835, 0.6523, 0.9148], ["O", 0.3328, 0.6567, 0.5878], ["Ti", 0.6464, 0.7594, 0.6843], ["O", 0.5159, 0.5069, 0.9644], ["Sr", 0.4, 0.8481, 0.7281], ["O", 0.9485, 0.1157, 0.7529], ["O", 0.4044, 0.0569, 0.7459], ["O", 0.5703, 0.3417, 0.9174], ["O", 0.3423, 0.167, 0.9651], ["Ti", 0.3324, 0.0155, 0.6008], ["Sr", 0.8209, 0.5221, 0.9289], ["Ti", 0.4848, 0.3343, 0.9469], ["O", 0.3911, 0.0195, 0.6867], ["O", 0.9892, 0.8159, 0.7601], ["Sr", 0.0252, 0.3557, 0.934], ["O", 0.0978, 0.0906, 0.9172], ["Sr", 0.5267, 0.5777, 0.8234], ["O", 0.3317, 0.1635, 0.5859], ["Ti", 0.1703, 0.1808, 0.6888], ["O", 0.2396, 0.6331, 0.859], ["O", 0.1774, 0.8547, 0.5889], ["Ti", 0.4791, 0.1712, 0.6649], ["Ti", 0.1818, 0.1626, 0.9482], ["O", 0.6922, 0.0893, 0.8683], ["O", 0.3533, 0.68, 0.9629], ["O", 0.7176, 0.636, 0.6868], ["Ti", 0.7739, 0.0212, 0.7365], ["O", 0.9798, 0.508, 0.9614], ["O", 0.4202, 0.6589, 0.7537], ["Ti", 0.3494, 0.8482, 0.9494], ["O", 0.9463, 0.9778, 0.8036], ["O", 0.8359, 0.1913, 0.5815], ["Sr", 0.7751, 0.9548, 0.8361], ["O", 0.1519, 0.0489, 0.7158], ["Ti", 0.1582, 0.4534, 0.8547], ["Sr", 0.2292, 0.5539, 0.6776], ["O", 0.6602, 0.5212, 0.8611], ["O", 0.1734, 0.3785, 0.8881], ["O", 0.5754, 0.7987, 0.8057], ["O", 0.3847, 0.2989, 0.7386], ["O", 0.1942, 0.8363, 0.9632], ["O", 0.9112, 0.1484, 0.903], ["Sr", 0.8524, 0.9434, 0.9318], ["O", 0.6504, 0.8051, 0.9628], ["O", 0.6756, 0.8718, 0.5868], ["O", 0.607, 0.131, 0.6525]]}, "structure_after_r2scan": {"lattice_angstrom": [[9.567, 5.524, 0.0], [-9.567, 5.524, 0.0], [0.0, 0.0, 50.919]], "sites_fractional": [["Ga", 0.0008, 0.5002, 0.5528], ["Ga", 0.1645, 0.8332, 0.5516], ["Ga", 0.0009, 0.0014, 0.5523], ["Ga", 0.1674, 0.3334, 0.5494], ["Ga", 0.3342, 0.6687, 0.5515], ["Ga", 0.3333, 0.1702, 0.5494], ["Ga", 0.4988, 0.5025, 0.5521], ["Ga", 0.6646, 0.8348, 0.5513], ["Ga", 0.5002, 0.003, 0.5519], ["Ga", 0.6673, 0.3391, 0.5508], ["Ga", 0.8331, 0.6673, 0.5516], ["Ga", 0.8333, 0.1748, 0.5465], ["N", 0.1662, 0.6679, 0.5393], ["N", 0.3323, 0.0003, 0.5385], ["N", 0.1645, 0.1658, 0.538], ["N", 0.3354, 0.5031, 0.5382], ["N", 0.4987, 0.8361, 0.5389], ["N", 0.4999, 0.3376, 0.5382], ["N", 0.6661, 0.669, 0.539], ["N", 0.8337, 0.0023, 0.5383], ["N", 0.6613, 0.1698, 0.5378], ["N", 0.8378, 0.5025, 0.5385], ["N", 0.9992, 0.8351, 0.5392], ["N", 0.0042, 0.3398, 0.5373], ["Ga", 0.1663, 0.6666, 0.5007], ["Ga", 0.3332, 0.9995, 0.5003], ["Ga", 0.1657, 0.166, 0.4999], ["Ga", 0.3345, 0.501, 0.5002], ["Ga", 0.4997, 0.8338, 0.5004], ["Ga", 0.5003, 0.3345, 0.5001], ["Ga", 0.6665, 0.6668, 0.5006], ["Ga", 0.8336, 0.9993, 0.5001], ["Ga", 0.6644, 0.1669, 0.4997], ["Ga", 0.8347, 0.5006, 0.5004], ["Ga", 0.9999, 0.8336, 0.5006], ["Ga", 0.0016, 0.3357, 0.4995], ["N", 0.0, 0.5, 0.4875], ["N", 0.1667, 0.8333, 0.4875], ["N", 0.0, 0.0, 0.4875], ["N", 0.1667, 0.3333, 0.4875], ["N", 0.3333, 0.6667, 0.4875], ["N", 0.3333, 0.1667, 0.4875], ["N", 0.5, 0.5, 0.4875], ["N", 0.6667, 0.8333, 0.4875], ["N", 0.5, 0.0, 0.4875], ["N", 0.6667, 0.3333, 0.4875], ["N", 0.8333, 0.6667, 0.4875], ["N", 0.8333, 0.1667, 0.4875], ["Ga", 0.0, 0.5, 0.449], ["Ga", 0.1667, 0.8333, 0.449], ["Ga", 0.0, 0.0, 0.449], ["Ga", 0.1667, 0.3333, 0.449], ["Ga", 0.3333, 0.6667, 0.449], ["Ga", 0.3333, 0.1667, 0.449], ["Ga", 0.5, 0.5, 0.449], ["Ga", 0.6667, 0.8333, 0.449], ["Ga", 0.5, 0.0, 0.449], ["Ga", 0.6667, 0.3333, 0.449], ["Ga", 0.8333, 0.6667, 0.449], ["Ga", 0.8333, 0.1667, 0.449], ["N", 0.1667, 0.6667, 0.4364], ["N", 0.3333, 1.0, 0.4364], ["N", 0.1667, 0.1667, 0.4364], ["N", 0.3333, 0.5, 0.4364], ["N", 0.5, 0.8333, 0.4364], ["N", 0.5, 0.3333, 0.4364], ["N", 0.6667, 0.6667, 0.4364], ["N", 0.8333, 1.0, 0.4364], ["N", 0.6667, 0.1667, 0.4364], ["N", 0.8333, 0.5, 0.4364], ["N", 0.0, 0.8333, 0.4364], ["N", 1.0, 0.3333, 0.4364], ["Ga", 0.1667, 0.6667, 0.398], ["Ga", 0.3333, 1.0, 0.398], ["Ga", 0.1667, 0.1667, 0.398], ["Ga", 0.3333, 0.5, 0.398], ["Ga", 0.5, 0.8333, 0.398], ["Ga", 0.5, 0.3333, 0.398], ["Ga", 0.6667, 0.6667, 0.398], ["Ga", 0.8333, 1.0, 0.398], ["Ga", 0.6667, 0.1667, 0.398], ["Ga", 0.8333, 0.5, 0.398], ["Ga", 0.0, 0.8333, 0.398], ["Ga", 1.0, 0.3333, 0.398], ["N", 0.0, 0.5, 0.3854], ["N", 0.1667, 0.8333, 0.3854], ["N", 0.0, 0.0, 0.3854], ["N", 0.1667, 0.3333, 0.3854], ["N", 0.3333, 0.6667, 0.3854], ["N", 0.3333, 0.1667, 0.3854], ["N", 0.5, 0.5, 0.3854], ["N", 0.6667, 0.8333, 0.3854], ["N", 0.5, 0.0, 0.3854], ["N", 0.6667, 0.3333, 0.3854], ["N", 0.8333, 0.6667, 0.3854], ["N", 0.8333, 0.1667, 0.3854], ["Ga", 0.0, 0.5, 0.347], ["Ga", 0.1667, 0.8333, 0.347], ["Ga", 0.0, 0.0, 0.347], ["Ga", 0.1667, 0.3333, 0.347], ["Ga", 0.3333, 0.6667, 0.347], ["Ga", 0.3333, 0.1667, 0.347], ["Ga", 0.5, 0.5, 0.347], ["Ga", 0.6667, 0.8333, 0.347], ["Ga", 0.5, 0.0, 0.347], ["Ga", 0.6667, 0.3333, 0.347], ["Ga", 0.8333, 0.6667, 0.347], ["Ga", 0.8333, 0.1667, 0.347], ["N", 0.1667, 0.6667, 0.3344], ["N", 0.3333, 1.0, 0.3344], ["N", 0.1667, 0.1667, 0.3344], ["N", 0.3333, 0.5, 0.3344], ["N", 0.5, 0.8333, 0.3344], ["N", 0.5, 0.3333, 0.3344], ["N", 0.6667, 0.6667, 0.3344], ["N", 0.8333, 1.0, 0.3344], ["N", 0.6667, 0.1667, 0.3344], ["N", 0.8333, 0.5, 0.3344], ["N", 0.0, 0.8333, 0.3344], ["N", 1.0, 0.3333, 0.3344], ["H", 0.3333, 1.0, 0.3144], ["H", 0.1667, 0.1667, 0.3144], ["H", 0.3333, 0.5, 0.3144], ["H", 0.5, 0.8333, 0.3144], ["H", 0.6667, 0.6667, 0.3144], ["H", 0.6667, 0.1667, 0.3144], ["H", 0.8333, 0.5, 0.3144], ["H", 0.0, 0.8333, 0.3144], ["H", 1.0, 0.3333, 0.3144], ["Ga", 0.9987, 0.4971, 0.9955], ["Ga", 0.1685, 0.8307, 0.9986], ["Ga", 0.0022, 0.9995, 0.0006], ["Ga", 0.163, 0.3272, 0.0007], ["Ga", 0.3322, 0.6647, 0.0007], ["Ga", 0.3339, 0.1617, 0.0021], ["Ga", 0.5006, 0.4952, 0.0013], ["Ga", 0.6664, 0.8331, 0.9997], ["Ga", 0.5016, 0.9997, 0.0014], ["Ga", 0.6663, 0.3302, 0.9993], ["Ga", 0.8339, 0.6638, 0.007], ["Ga", 0.8328, 0.1636, 0.9951], ["N", 0.1644, 0.662, 0.0117], ["N", 0.3322, 0.9954, 0.0134], ["N", 0.1684, 0.1643, 0.0139], ["N", 0.3334, 0.4975, 0.0121], ["N", 0.5004, 0.8305, 0.0131], ["N", 0.5003, 0.3309, 0.0134], ["N", 0.6663, 0.6652, 0.013], ["N", 0.8332, 0.998, 0.0116], ["N", 0.6697, 0.1661, 0.012], ["N", 0.8336, 0.4966, 0.0124], ["N", 0.0026, 0.8308, 0.0126], ["N", 0.997, 0.331, 0.0112], ["Ga", 0.1654, 0.6653, 0.0501], ["Ga", 0.3332, 0.9991, 0.0512], ["Ga", 0.1672, 0.167, 0.0515], ["Ga", 0.3325, 0.4994, 0.0508], ["Ga", 0.5, 0.8331, 0.0511], ["Ga", 0.5003, 0.3328, 0.0513], ["Ga", 0.6653, 0.6671, 0.0518], ["Ga", 0.8332, 0.0012, 0.0501], ["Ga", 0.6682, 0.1667, 0.0502], ["Ga", 0.8339, 0.4971, 0.0511], ["Ga", 0.0027, 0.8352, 0.0515], ["Ga", 0.9983, 0.3327, 0.0496], ["N", 0.0, 0.5, 0.0636], ["N", 0.1667, 0.8333, 0.0636], ["N", 0.0, 0.0, 0.0636], ["N", 0.1667, 0.3333, 0.0636], ["N", 0.3333, 0.6667, 0.0636], ["N", 0.3333, 0.1667, 0.0636], ["N", 0.5, 0.5, 0.0636], ["N", 0.6667, 0.8333, 0.0636], ["N", 0.5, 0.0, 0.0636], ["N", 0.6667, 0.3333, 0.0636], ["N", 0.8333, 0.6667, 0.0636], ["N", 0.8333, 0.1667, 0.0636], ["Ga", 0.0, 0.5, 0.102], ["Ga", 0.1667, 0.8333, 0.102], ["Ga", 0.0, 0.0, 0.102], ["Ga", 0.1667, 0.3333, 0.102], ["Ga", 0.3333, 0.6667, 0.102], ["Ga", 0.3333, 0.1667, 0.102], ["Ga", 0.5, 0.5, 0.102], ["Ga", 0.6667, 0.8333, 0.102], ["Ga", 0.5, 0.0, 0.102], ["Ga", 0.6667, 0.3333, 0.102], ["Ga", 0.8333, 0.6667, 0.102], ["Ga", 0.8333, 0.1667, 0.102], ["N", 0.1667, 0.6667, 0.1146], ["N", 0.3333, 1.0, 0.1146], ["N", 0.1667, 0.1667, 0.1146], ["N", 0.3333, 0.5, 0.1146], ["N", 0.5, 0.8333, 0.1146], ["N", 0.5, 0.3333, 0.1146], ["N", 0.6667, 0.6667, 0.1146], ["N", 0.8333, 1.0, 0.1146], ["N", 0.6667, 0.1667, 0.1146], ["N", 0.8333, 0.5, 0.1146], ["N", 0.0, 0.8333, 0.1146], ["N", 1.0, 0.3333, 0.1146], ["Ga", 0.1667, 0.6667, 0.153], ["Ga", 0.3333, 1.0, 0.153], ["Ga", 0.1667, 0.1667, 0.153], ["Ga", 0.3333, 0.5, 0.153], ["Ga", 0.5, 0.8333, 0.153], ["Ga", 0.5, 0.3333, 0.153], ["Ga", 0.6667, 0.6667, 0.153], ["Ga", 0.8333, 1.0, 0.153], ["Ga", 0.6667, 0.1667, 0.153], ["Ga", 0.8333, 0.5, 0.153], ["Ga", 0.0, 0.8333, 0.153], ["Ga", 1.0, 0.3333, 0.153], ["N", 0.0, 0.5, 0.1656], ["N", 0.1667, 0.8333, 0.1656], ["N", 0.0, 0.0, 0.1656], ["N", 0.1667, 0.3333, 0.1656], ["N", 0.3333, 0.6667, 0.1656], ["N", 0.3333, 0.1667, 0.1656], ["N", 0.5, 0.5, 0.1656], ["N", 0.6667, 0.8333, 0.1656], ["N", 0.5, 0.0, 0.1656], ["N", 0.6667, 0.3333, 0.1656], ["N", 0.8333, 0.6667, 0.1656], ["N", 0.8333, 0.1667, 0.1656], ["Ga", 0.0, 0.5, 0.204], ["Ga", 0.1667, 0.8333, 0.204], ["Ga", 0.0, 0.0, 0.204], ["Ga", 0.1667, 0.3333, 0.204], ["Ga", 0.3333, 0.6667, 0.204], ["Ga", 0.3333, 0.1667, 0.204], ["Ga", 0.5, 0.5, 0.204], ["Ga", 0.6667, 0.8333, 0.204], ["Ga", 0.5, 0.0, 0.204], ["Ga", 0.6667, 0.3333, 0.204], ["Ga", 0.8333, 0.6667, 0.204], ["Ga", 0.8333, 0.1667, 0.204], ["N", 0.1667, 0.6667, 0.2166], ["N", 0.3333, 1.0, 0.2166], ["N", 0.1667, 0.1667, 0.2166], ["N", 0.3333, 0.5, 0.2166], ["N", 0.5, 0.8333, 0.2166], ["N", 0.5, 0.3333, 0.2166], ["N", 0.6667, 0.6667, 0.2166], ["N", 0.8333, 1.0, 0.2166], ["N", 0.6667, 0.1667, 0.2166], ["N", 0.8333, 0.5, 0.2166], ["N", 0.0, 0.8333, 0.2166], ["N", 1.0, 0.3333, 0.2166], ["H", 0.3333, 1.0, 0.2366], ["H", 0.1667, 0.1667, 0.2366], ["H", 0.3333, 0.5, 0.2366], ["H", 0.5, 0.8333, 0.2366], ["H", 0.6667, 0.6667, 0.2366], ["H", 0.6667, 0.1667, 0.2366], ["H", 0.8333, 0.5, 0.2366], ["H", 0.0, 0.8333, 0.2366], ["H", 1.0, 0.3333, 0.2366], ["O", 0.4824, 0.0079, 0.5888], ["Ti", 0.6606, 0.5092, 0.6041], ["O", 0.2269, 0.3538, 0.8259], ["O", 0.8788, 0.7137, 0.8592], ["O", 0.7655, 0.6896, 0.9113], ["O", 0.7187, 0.8858, 0.7059], ["O", 0.1564, 0.3133, 0.7053], ["O", 0.0239, 0.497, 0.5898], ["O", 0.439, 0.648, 0.6941], ["O", 0.817, 0.0672, 0.6281], ["O", 0.7418, 0.8157, 0.7567], ["O", 0.3966, 0.8952, 0.9166], ["O", 0.9929, 0.0761, 0.6709], ["Sr", 0.825, 0.4998, 0.8396], ["Ti", 0.2514, 0.0822, 0.7443], ["Ti", 0.0627, 0.1463, 0.8827], ["O", 0.0396, 0.8119, 0.6627], ["O", 0.6459, 0.8203, 0.6536], ["Sr", 0.4965, 0.5057, 0.7281], ["O", 0.75, 0.6152, 0.6348], ["O", 0.3308, 0.3137, 0.9291], ["Ti", 0.4974, 0.6508, 0.9486], ["O", 0.8366, 0.335, 0.9013], ["O", 0.4914, 0.9849, 0.9656], ["Sr", 0.7712, 0.0836, 0.675], ["Ti", 0.848, 0.224, 0.8745], ["Sr", 0.7351, 0.2529, 0.6187], ["Ti", 0.7623, 0.6124, 0.7699], ["O", 0.823, 0.6515, 0.5873], ["O", 0.6461, 0.3362, 0.9641], ["O", 0.2995, 0.2084, 0.669], ["Sr", 0.4026, 0.3245, 0.8845], ["Sr", 0.5983, 0.2448, 0.731], ["O", 0.2413, 0.7356, 0.6467], ["Sr", 0.9348, 0.7361, 0.7114], ["O", 0.1566, 0.7124, 0.6997], ["O", 0.735, 0.1333, 0.7205], ["Ti", 0.2064, 0.83, 0.6715], ["O", 0.1921, 0.1165, 0.868], ["Sr", 0.3085, 0.2917, 0.623], ["O", 0.1525, 0.295, 0.9652], ["Ti", 0.7247, 0.6749, 0.8755], ["O", 0.5812, 0.9197, 0.7559], ["Sr", 0.1411, 0.294, 0.752], ["O", 0.7939, 0.5239, 0.7948], ["O", 0.2115, 0.4568, 0.6339], ["Ti", 0.5526, 0.7424, 0.7722], ["Sr", 0.1251, 0.0993, 0.8228], ["O", 0.0308, 0.0014, 0.9657], ["Ti", 0.9334, 0.9328, 0.7703], ["O", 0.8367, 0.4458, 0.6546], ["Sr", 0.6408, 0.1387, 0.9293], ["Ti", 0.8306, 0.0347, 0.5952], ["O", 0.564, 0.3617, 0.6339], ["Ti", 0.6894, 0.4656, 0.6611], ["O", 0.5811, 0.5831, 0.7794], ["O", 0.3197, 0.0398, 0.634], ["O", 0.7214, 0.5126, 0.7396], ["O", 0.8224, 0.147, 0.9598], ["Sr", 0.4852, 0.8328, 0.6222], ["O", 0.6422, 0.7729, 0.8619], ["O", 0.9681, 0.3845, 0.8507], ["O", 0.6746, 0.3683, 0.5863], ["Ti", 0.1835, 0.4909, 0.6013], ["Sr", 0.447, 0.7867, 0.8795], ["O", 0.9614, 0.1363, 0.8528], ["Sr", 0.0005, 0.6568, 0.6217], ["O", 0.9794, 0.0068, 0.5887], ["O", 0.5102, 0.5043, 0.5889], ["O", 0.1811, 0.3442, 0.5854], ["O", 0.1385, 0.0729, 0.7729], ["O", 0.5779, 0.3042, 0.6849], ["Sr", 0.8905, 0.8815, 0.6397], ["O", 0.4866, 0.6665, 0.9158], ["O", 0.3293, 0.6542, 0.588], ["Ti", 0.6179, 0.7342, 0.684], ["O", 0.5123, 0.5003, 0.9642], ["Sr", 0.3726, 0.8198, 0.7282], ["O", 0.9152, 0.0847, 0.7541], ["O", 0.3736, 0.025, 0.7461], ["O", 0.5606, 0.3127, 0.917], ["O", 0.3403, 0.1642, 0.9653], ["Ti", 0.3226, 0.0092, 0.6], ["Sr", 0.819, 0.5125, 0.9278], ["Ti", 0.4825, 0.3259, 0.9464], ["O", 0.3658, 0.9914, 0.6865], ["O", 0.9467, 0.7757, 0.7603], ["Sr", 0.0134, 0.333, 0.9327], ["O", 0.0825, 0.0965, 0.9185], ["Sr", 0.4781, 0.5639, 0.8264], ["O", 0.3242, 0.1592, 0.5855], ["Ti", 0.1479, 0.1574, 0.6898], ["O", 0.2891, 0.588, 0.8541], ["O", 0.1704, 0.8466, 0.5883], ["Ti", 0.453, 0.1434, 0.6648], ["Ti", 0.1778, 0.1613, 0.9486], ["O", 0.6817, 0.1092, 0.8619], ["O", 0.3524, 0.6775, 0.9633], ["O", 0.6895, 0.6117, 0.6863], ["Ti", 0.7412, 0.9921, 0.7372], ["O", 0.9786, 0.4948, 0.9605], ["O", 0.3939, 0.6326, 0.7531], ["Ti", 0.3452, 0.8424, 0.949], ["O", 0.9018, 0.9339, 0.8038], ["O", 0.8303, 0.1863, 0.5821], ["Sr", 0.7345, 0.9594, 0.8308], ["O", 0.126, 0.0215, 0.716], ["Ti", 0.1516, 0.4136, 0.8511], ["Sr", 0.1989, 0.5243, 0.6782], ["O", 0.6071, 0.497, 0.8609], ["O", 0.1611, 0.3398, 0.8847], ["O", 0.5353, 0.7797, 0.8054], ["O", 0.3551, 0.2674, 0.7404], ["O", 0.1898, 0.8309, 0.9629], ["O", 0.877, 0.1163, 0.9004], ["Sr", 0.8431, 0.9265, 0.9318], ["O", 0.65, 0.8012, 0.9636], ["O", 0.6692, 0.8689, 0.5871], ["O", 0.5777, 0.0991, 0.6512]]}, "definitions": "The barrier for holes is the channel's valence edge less the insulator's, and that for electrons is the insulator's conduction edge less the channel's. By our own rule, the glass's valence edge passes over one filled level for every 20 anions, which in oxides usually puts it 0.2 to 0.7 eV under the highest, and with nitrogen can put it further. Its conduction edge passes over up to as many empty levels that are spread over fewer than ten atoms.", "run_times": ["r²SCAN and HSE06 on the channel's crystal (4 atoms): 11 s on 16 vCPUs (Intel Xeon).", "melt, quench and vibrations of the glass with PET-MAD, 6 runs (105 atoms): 3,037 to 3,179 s each on 4 vCPUs (AMD EPYC).", "r²SCAN relaxation of the glass in the DFT code, 6 runs (105 atoms): 158 to 1,038 s each on 16 vCPUs (AMD EPYC, Intel Xeon).", "levels of the glass in the DFT code, once with HSE06 and twice with dielectric-dependent PBE0, 6 runs (105 atoms): 430 to 1,844 s each on 16 vCPUs (AMD EPYC, Intel Xeon).", "melt and quench of the insulator on the channel with PET-MAD, 10 runs (287 atoms): 1,172 to 1,411 s each on 16 vCPUs (AMD EPYC).", "r²SCAN relaxation of the stack in the DFT code, 10 runs (377 atoms): 558 to 1,565 s each on 16 vCPUs (Intel Xeon)."]}